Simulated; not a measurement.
{"material": "amorphous Y₀.₆In₀.₄O₁.₅ on 4H-SiC", "family": "amorphous insulators on GaN and silicon carbide", "design": {"channel": "4H-SiC", "host": "Y", "guest": "In", "share": 0.4, "nitrogen": 0}, "what": "one periodic stack of amorphous Y₀.₆In₀.₄O₁.₅ and 4H-SiC(0001), with two interfaces", "formula": "In16Y24C120H24O72Si120", "method": "Quenched from the melt with the learned potential PET-MAD, and partly relaxed in r²SCAN with the channel's inner planes held. The barriers use this stack's line-up, HSE06 edges for the channel, and dielectric-dependent PBE0 edges for the vibrating glass. The channel is two mirrored halves, whose backs are capped with hydrogen and face each other across a gap.", "check_against_measurements": {"summary": "Barriers for holes were compared with 18 photoemission values from three groups, mostly of simple oxides on GaN. A change of insulator within one group's values was 0.63 eV off, against 1.03 eV for predicting no change, but among the metal oxides alone it was hardly better than predicting no change. Barriers for electrons failed the same check (1.6 eV off, no better than no change), and oxynitrides, the interface's own dipole and the other properties are unchecked.", "properties": {"barrier for holes": {"bar": "missed, with an error in a change of 0.63 eV, where 0.5 was allowed and predicting no change gives 1.03", "least_change_taken_as_resolved": "0.65 eV"}}, "failed": {"barrier for electrons": "an error in a change of 1.63 eV, against a bar of 0.50 and 1.60 for predicting no change"}}, "known_limit": "Against 12 measured cases on GaN and SiC, ten of this method's conduction edges were within about 0.8 eV, as often high as low. MgO's was about 3 eV too low, and that of an oxide of Al and Ti 1.5 eV too high. So a change in the barrier for electrons between insulators was no better than predicting none.", "caveats": ["By our own rule, a cell is partly crystallised if its cations' strongest Bragg peak is over half a perfect crystal's. Glassy ones have 0.15 to 0.4 of it, and some lie between.", "The hybrid's gaps of these glasses can miss those of real films by about 2 eV either way. Silica's is 9.9 eV against a measured 8.9 (Afanas'ev and Stesmans, 2000), and MgO's barriers on GaN are 2.3 eV for holes and 0.1 for electrons, against a measured 1.2 and 2.8 (Supardan and colleagues, 2019)."], "quench_ps": 13.8, "partly_crystallised": false, "strongest_bragg_peak_of_the_cations": 0.351, "barriers_ev": {"electrons": -1.746, "holes": 2.836}, "r2scan_gap_at_one_k_point_ev": 0.885, "largest_force_left_ev_angstrom": 0.237, "structure_from_learned_potential": {"lattice_angstrom": [[9.228, 5.328, 0.0], [-9.228, 5.328, 0.0], [0.0, 0.0, 45.649]], "sites_fractional": [["Si", 0.9975, 0.5024, 0.6012], ["Si", 0.1683, 0.832, 0.598], ["Si", 0.0006, 0.0041, 0.6001], ["Si", 0.1655, 0.3358, 0.6036], ["Si", 0.3349, 0.6649, 0.6008], ["Si", 0.3348, 0.1717, 0.6033], ["Si", 0.4984, 0.4987, 0.6009], ["Si", 0.6653, 0.8336, 0.6003], ["Si", 0.5007, 0.0027, 0.602], ["Si", 0.6641, 0.3368, 0.6002], ["Si", 0.8335, 0.6708, 0.5997], ["Si", 0.8331, 0.1715, 0.6007], ["C", 0.1673, 0.6644, 0.5862], ["C", 0.3352, 0.0041, 0.5876], ["C", 0.1677, 0.1703, 0.5882], ["C", 0.3314, 0.4982, 0.5872], ["C", 0.4997, 0.8356, 0.5872], ["C", 0.4977, 0.3333, 0.5865], ["C", 0.6655, 0.6678, 0.5866], ["C", 0.8326, 0.0025, 0.5872], ["C", 0.6657, 0.1687, 0.5873], ["C", 0.8324, 0.5029, 0.5866], ["C", 0.0013, 0.8371, 0.5863], ["C", 0.0004, 0.336, 0.5876], ["Si", 0.1667, 0.6655, 0.5451], ["Si", 0.3343, 0.0016, 0.5457], ["Si", 0.1675, 0.1679, 0.5461], ["Si", 0.3324, 0.4991, 0.5458], ["Si", 0.4997, 0.8338, 0.5456], ["Si", 0.499, 0.3329, 0.5455], ["Si", 0.666, 0.6665, 0.5453], ["Si", 0.8332, 0.0005, 0.5454], ["Si", 0.6662, 0.1667, 0.5456], ["Si", 0.833, 0.5003, 0.5453], ["Si", 0.0001, 0.8342, 0.545], ["Si", 0.0006, 0.334, 0.5458], ["C", 0.1667, 0.5, 0.5315], ["C", 0.3333, 0.8333, 0.5315], ["C", 0.1667, 1.0, 0.5315], ["C", 0.3333, 0.3333, 0.5315], ["C", 0.5, 0.6667, 0.5315], ["C", 0.5, 0.1667, 0.5315], ["C", 0.6667, 0.5, 0.5315], ["C", 0.8333, 0.8333, 0.5315], ["C", 0.6667, 1.0, 0.5315], ["C", 0.8333, 0.3333, 0.5315], ["C", 0.0, 0.6667, 0.5315], ["C", 0.0, 0.1667, 0.5315], ["Si", 0.1667, 0.5, 0.49], ["Si", 0.3333, 0.8333, 0.49], ["Si", 0.1667, 1.0, 0.49], ["Si", 0.3333, 0.3333, 0.49], ["Si", 0.5, 0.6667, 0.49], ["Si", 0.5, 0.1667, 0.49], ["Si", 0.6667, 0.5, 0.49], ["Si", 0.8333, 0.8333, 0.49], ["Si", 0.6667, 1.0, 0.49], ["Si", 0.8333, 0.3333, 0.49], ["Si", 0.0, 0.6667, 0.49], ["Si", 0.0, 0.1667, 0.49], ["C", 0.1667, 0.6667, 0.4762], ["C", 0.3333, 0.0, 0.4762], ["C", 0.1667, 0.1667, 0.4762], ["C", 0.3333, 0.5, 0.4762], ["C", 0.5, 0.8333, 0.4762], ["C", 0.5, 0.3333, 0.4762], ["C", 0.6667, 0.6667, 0.4762], ["C", 0.8333, 0.0, 0.4762], ["C", 0.6667, 0.1667, 0.4762], ["C", 0.8333, 0.5, 0.4762], ["C", 0.0, 0.8333, 0.4762], ["C", 0.0, 0.3333, 0.4762], ["Si", 0.1667, 0.6667, 0.4348], ["Si", 0.3333, 0.0, 0.4348], ["Si", 0.1667, 0.1667, 0.4348], ["Si", 0.3333, 0.5, 0.4348], ["Si", 0.5, 0.8333, 0.4348], ["Si", 0.5, 0.3333, 0.4348], ["Si", 0.6667, 0.6667, 0.4348], ["Si", 0.8333, 0.0, 0.4348], ["Si", 0.6667, 0.1667, 0.4348], ["Si", 0.8333, 0.5, 0.4348], ["Si", 0.0, 0.8333, 0.4348], ["Si", 0.0, 0.3333, 0.4348], ["C", 1.0, 0.5, 0.4212], ["C", 0.1667, 0.8333, 0.4212], ["C", 0.0, 0.0, 0.4212], ["C", 0.1667, 0.3333, 0.4212], ["C", 0.3333, 0.6667, 0.4212], ["C", 0.3333, 0.1667, 0.4212], ["C", 0.5, 0.5, 0.4212], ["C", 0.6667, 0.8333, 0.4212], ["C", 0.5, 1.0, 0.4212], ["C", 0.6667, 0.3333, 0.4212], ["C", 0.8333, 0.6667, 0.4212], ["C", 0.8333, 0.1667, 0.4212], ["Si", 1.0, 0.5, 0.3797], ["Si", 0.1667, 0.8333, 0.3797], ["Si", 0.0, 0.0, 0.3797], ["Si", 0.1667, 0.3333, 0.3797], ["Si", 0.3333, 0.6667, 0.3797], ["Si", 0.3333, 0.1667, 0.3797], ["Si", 0.5, 0.5, 0.3797], ["Si", 0.6667, 0.8333, 0.3797], ["Si", 0.5, 1.0, 0.3797], ["Si", 0.6667, 0.3333, 0.3797], ["Si", 0.8333, 0.6667, 0.3797], ["Si", 0.8333, 0.1667, 0.3797], ["C", 0.1667, 0.6667, 0.3659], ["C", 0.3333, 0.0, 0.3659], ["C", 0.1667, 0.1667, 0.3659], ["C", 0.3333, 0.5, 0.3659], ["C", 0.5, 0.8333, 0.3659], ["C", 0.5, 0.3333, 0.3659], ["C", 0.6667, 0.6667, 0.3659], ["C", 0.8333, 0.0, 0.3659], ["C", 0.6667, 0.1667, 0.3659], ["C", 0.8333, 0.5, 0.3659], ["C", 0.0, 0.8333, 0.3659], ["C", 0.0, 0.3333, 0.3659], ["H", 0.1667, 0.6667, 0.3424], ["H", 0.3333, 0.0, 0.3424], ["H", 0.1667, 0.1667, 0.3424], ["H", 0.3333, 0.5, 0.3424], ["H", 0.5, 0.8333, 0.3424], ["H", 0.5, 0.3333, 0.3424], ["H", 0.6667, 0.6667, 0.3424], ["H", 0.8333, 0.0, 0.3424], ["H", 0.6667, 0.1667, 0.3424], ["H", 0.8333, 0.5, 0.3424], ["H", 0.0, 0.8333, 0.3424], ["H", 0.0, 0.3333, 0.3424], ["Si", 0.003, 0.5002, 0.0002], ["Si", 0.1721, 0.8356, 0.999], ["Si", 0.9963, 0.9947, 0.9994], ["Si", 0.1627, 0.3275, 0.0015], ["Si", 0.3358, 0.671, 0.0005], ["Si", 0.3284, 0.1668, 0.9982], ["Si", 0.5048, 0.5097, 0.9998], ["Si", 0.6667, 0.8385, 0.9993], ["Si", 0.5039, 0.007, 0.9993], ["Si", 0.6646, 0.3366, 0.9993], ["Si", 0.8349, 0.6694, 0.9982], ["Si", 0.8349, 0.1691, 0.9985], ["C", 0.1683, 0.6682, 0.0141], ["C", 0.3353, 0.0044, 0.0129], ["C", 0.1637, 0.1625, 0.014], ["C", 0.3326, 0.5006, 0.0132], ["C", 0.5005, 0.8377, 0.0137], ["C", 0.4971, 0.3359, 0.0126], ["C", 0.6707, 0.6723, 0.0136], ["C", 0.834, 0.0026, 0.0134], ["C", 0.6693, 0.1717, 0.0133], ["C", 0.8343, 0.5019, 0.0126], ["C", 0.0021, 0.8319, 0.0132], ["C", 0.9999, 0.3337, 0.0142], ["Si", 0.1669, 0.6671, 0.0551], ["Si", 0.3336, 0.001, 0.0545], ["Si", 0.1661, 0.1654, 0.0551], ["Si", 0.3333, 0.5002, 0.0549], ["Si", 0.5001, 0.8343, 0.0549], ["Si", 0.4992, 0.3334, 0.0545], ["Si", 0.6679, 0.6679, 0.0548], ["Si", 0.8334, 0.0005, 0.0546], ["Si", 0.6673, 0.1675, 0.0547], ["Si", 0.8334, 0.5005, 0.0545], ["Si", 0.0002, 0.8328, 0.0546], ["Si", 0.9995, 0.3331, 0.0552], ["C", 0.1667, 0.5, 0.0688], ["C", 0.3333, 0.8333, 0.0688], ["C", 0.1667, 1.0, 0.0688], ["C", 0.3333, 0.3333, 0.0688], ["C", 0.5, 0.6667, 0.0688], ["C", 0.5, 0.1667, 0.0688], ["C", 0.6667, 0.5, 0.0688], ["C", 0.8333, 0.8333, 0.0688], ["C", 0.6667, 1.0, 0.0688], ["C", 0.8333, 0.3333, 0.0688], ["C", 0.0, 0.6667, 0.0688], ["C", 0.0, 0.1667, 0.0688], ["Si", 0.1667, 0.5, 0.1103], ["Si", 0.3333, 0.8333, 0.1103], ["Si", 0.1667, 1.0, 0.1103], ["Si", 0.3333, 0.3333, 0.1103], ["Si", 0.5, 0.6667, 0.1103], ["Si", 0.5, 0.1667, 0.1103], ["Si", 0.6667, 0.5, 0.1103], ["Si", 0.8333, 0.8333, 0.1103], ["Si", 0.6667, 1.0, 0.1103], ["Si", 0.8333, 0.3333, 0.1103], ["Si", 0.0, 0.6667, 0.1103], ["Si", 0.0, 0.1667, 0.1103], ["C", 0.1667, 0.6667, 0.1241], ["C", 0.3333, 0.0, 0.1241], ["C", 0.1667, 0.1667, 0.1241], ["C", 0.3333, 0.5, 0.1241], ["C", 0.5, 0.8333, 0.1241], ["C", 0.5, 0.3333, 0.1241], ["C", 0.6667, 0.6667, 0.1241], ["C", 0.8333, 0.0, 0.1241], ["C", 0.6667, 0.1667, 0.1241], ["C", 0.8333, 0.5, 0.1241], ["C", 0.0, 0.8333, 0.1241], ["C", 0.0, 0.3333, 0.1241], ["Si", 0.1667, 0.6667, 0.1655], ["Si", 0.3333, 0.0, 0.1655], ["Si", 0.1667, 0.1667, 0.1655], ["Si", 0.3333, 0.5, 0.1655], ["Si", 0.5, 0.8333, 0.1655], ["Si", 0.5, 0.3333, 0.1655], ["Si", 0.6667, 0.6667, 0.1655], ["Si", 0.8333, 0.0, 0.1655], ["Si", 0.6667, 0.1667, 0.1655], ["Si", 0.8333, 0.5, 0.1655], ["Si", 0.0, 0.8333, 0.1655], ["Si", 0.0, 0.3333, 0.1655], ["C", 1.0, 0.5, 0.1791], ["C", 0.1667, 0.8333, 0.1791], ["C", 0.0, 0.0, 0.1791], ["C", 0.1667, 0.3333, 0.1791], ["C", 0.3333, 0.6667, 0.1791], ["C", 0.3333, 0.1667, 0.1791], ["C", 0.5, 0.5, 0.1791], ["C", 0.6667, 0.8333, 0.1791], ["C", 0.5, 1.0, 0.1791], ["C", 0.6667, 0.3333, 0.1791], ["C", 0.8333, 0.6667, 0.1791], ["C", 0.8333, 0.1667, 0.1791], ["Si", 1.0, 0.5, 0.2206], ["Si", 0.1667, 0.8333, 0.2206], ["Si", 0.0, 0.0, 0.2206], ["Si", 0.1667, 0.3333, 0.2206], ["Si", 0.3333, 0.6667, 0.2206], ["Si", 0.3333, 0.1667, 0.2206], ["Si", 0.5, 0.5, 0.2206], ["Si", 0.6667, 0.8333, 0.2206], ["Si", 0.5, 1.0, 0.2206], ["Si", 0.6667, 0.3333, 0.2206], ["Si", 0.8333, 0.6667, 0.2206], ["Si", 0.8333, 0.1667, 0.2206], ["C", 0.1667, 0.6667, 0.2344], ["C", 0.3333, 0.0, 0.2344], ["C", 0.1667, 0.1667, 0.2344], ["C", 0.3333, 0.5, 0.2344], ["C", 0.5, 0.8333, 0.2344], ["C", 0.5, 0.3333, 0.2344], ["C", 0.6667, 0.6667, 0.2344], ["C", 0.8333, 0.0, 0.2344], ["C", 0.6667, 0.1667, 0.2344], ["C", 0.8333, 0.5, 0.2344], ["C", 0.0, 0.8333, 0.2344], ["C", 0.0, 0.3333, 0.2344], ["H", 0.1667, 0.6667, 0.2579], ["H", 0.3333, 0.0, 0.2579], ["H", 0.1667, 0.1667, 0.2579], ["H", 0.3333, 0.5, 0.2579], ["H", 0.5, 0.8333, 0.2579], ["H", 0.5, 0.3333, 0.2579], ["H", 0.6667, 0.6667, 0.2579], ["H", 0.8333, 0.0, 0.2579], ["H", 0.6667, 0.1667, 0.2579], ["H", 0.8333, 0.5, 0.2579], ["H", 0.0, 0.8333, 0.2579], ["H", 0.0, 0.3333, 0.2579], ["O", 0.7121, 0.5166, 0.8324], ["Y", 0.8533, 0.4572, 0.8064], ["Y", 0.4, 0.5743, 0.8808], ["O", 0.458, 0.2574, 0.7134], ["Y", 0.0213, 0.6723, 0.9361], ["O", 0.8649, 0.9843, 0.907], ["O", 0.5194, 0.5334, 0.9641], ["In", 0.2903, 0.9879, 0.7248], ["O", 0.6659, 0.8338, 0.6366], ["O", 0.416, 0.7424, 0.6984], ["O", 0.633, 0.61, 0.8855], ["O", 0.5143, 0.0436, 0.7169], ["In", 0.7242, 0.7179, 0.8459], ["Y", 0.238, 0.2456, 0.6767], ["Y", 0.2309, 0.1862, 0.7688], ["O", 0.6635, 0.2118, 0.8012], ["O", 0.173, 0.3558, 0.7595], ["Y", 0.0964, 0.7715, 0.8637], ["O", 0.2635, 0.9779, 0.6807], ["O", 0.1574, 0.333, 0.6398], ["O", 0.7342, 0.8905, 0.6988], ["O", 0.8404, 0.1777, 0.9629], ["Y", 0.5794, 0.8924, 0.7309], ["Y", 0.4053, 0.8544, 0.9302], ["O", 0.514, 0.0206, 0.9636], ["O", 0.1857, 0.1059, 0.888], ["O", 0.9658, 0.8702, 0.84], ["In", 0.9265, 0.8323, 0.7907], ["O", 0.6568, 0.3389, 0.6358], ["O", 0.4851, 0.582, 0.8317], ["O", 0.7645, 0.3239, 0.6869], ["In", 0.4578, 0.3562, 0.9398], ["O", 0.7884, 0.096, 0.751], ["O", 0.5435, 0.3077, 0.9054], ["O", 0.7319, 0.8201, 0.8055], ["Y", 0.038, 0.8522, 0.6623], ["O", 0.2568, 0.8843, 0.8996], ["O", 0.2754, 0.6164, 0.7885], ["O", 0.1544, 0.0825, 0.725], ["O", 0.2066, 0.7617, 0.7383], ["In", 0.5055, 0.7153, 0.7952], ["O", 0.047, 0.4627, 0.7169], ["O", 0.9886, 0.98, 0.9639], ["O", 0.9777, 0.6683, 0.6886], ["O", 0.0165, 0.502, 0.9642], ["O", 0.2334, 0.2461, 0.8179], ["In", 0.1958, 0.4875, 0.9418], ["In", 0.6989, 0.2087, 0.9373], ["O", 0.3384, 0.6747, 0.9643], ["In", 0.4947, 0.0392, 0.8252], ["O", 0.6508, 0.3391, 0.9633], ["In", 0.177, 0.4126, 0.8082], ["Y", 0.9259, 0.9998, 0.7303], ["O", 0.5348, 0.7849, 0.9031], ["O", 0.4985, 0.0044, 0.6388], ["O", 0.3398, 0.1826, 0.6394], ["Y", 0.5811, 0.2088, 0.755], ["Y", 0.0855, 0.1294, 0.9307], ["O", 0.5732, 0.0631, 0.9038], ["In", 0.789, 0.5128, 0.6649], ["In", 0.0771, 0.1051, 0.8508], ["O", 0.9593, 0.5295, 0.8509], ["Y", 0.5305, 0.6507, 0.6688], ["O", 0.9964, 0.1634, 0.6898], ["In", 0.3878, 0.1044, 0.8887], ["In", 0.7112, 0.0039, 0.8825], ["O", 0.8406, 0.6734, 0.9618], ["Y", 0.9613, 0.6284, 0.7341], ["Y", 0.5348, 0.1857, 0.6727], ["O", 0.0046, 0.685, 0.7899], ["O", 0.1489, 0.3077, 0.9656], ["Y", 0.7919, 0.0757, 0.8034], ["O", 0.6606, 0.8412, 0.9641], ["O", 0.833, 0.1756, 0.637], ["O", 0.8068, 0.4128, 0.7561], ["O", 0.8447, 0.3518, 0.9038], ["O", 0.8443, 0.6851, 0.6355], ["O", 0.9962, 0.0041, 0.6369], ["Y", 0.9751, 0.3548, 0.6711], ["O", 0.9922, 0.0494, 0.7813], ["O", 0.6643, 0.5716, 0.6918], ["Y", 0.5329, 0.4791, 0.7289], ["O", 0.3113, 0.1691, 0.9618], ["O", 0.2786, 0.8816, 0.8319], ["O", 0.3506, 0.4551, 0.7008], ["O", 0.9141, 0.6848, 0.897], ["Y", 0.2736, 0.572, 0.732], ["Y", 0.2491, 0.8084, 0.7862], ["O", 0.4853, 0.352, 0.7736], ["O", 0.9165, 0.1645, 0.8537], ["O", 0.1674, 0.8159, 0.6334], ["O", 0.8871, 0.7856, 0.7455], ["O", 0.2002, 0.4491, 0.8531], ["O", 0.5073, 0.6628, 0.7503], ["O", 0.9576, 0.3227, 0.7979], ["O", 0.6264, 0.9603, 0.8405], ["O", 0.3478, 0.6678, 0.6366], ["O", 0.3364, 0.0439, 0.7704], ["In", 0.0143, 0.397, 0.8755], ["O", 0.516, 0.9133, 0.7827], ["Y", 0.3307, 0.8213, 0.6643], ["Y", 0.734, 0.7699, 0.9291], ["Y", 0.7452, 0.4701, 0.8811], ["O", 0.3048, 0.4029, 0.9151], ["O", 0.4983, 0.4985, 0.6361], ["O", 0.475, 0.1978, 0.8482], ["Y", 0.482, 0.3693, 0.8211], ["In", 0.9502, 0.3147, 0.7503], ["In", 0.8257, 0.0088, 0.6607], ["O", 0.1861, 0.833, 0.9634], ["O", 0.9853, 0.5007, 0.6369], ["O", 0.1688, 0.5899, 0.9057]]}, "structure_after_r2scan": {"lattice_angstrom": [[9.228, 5.328, 0.0], [-9.228, 5.328, 0.0], [0.0, 0.0, 45.649]], "sites_fractional": [["Si", 0.9976, 0.4995, 0.601], ["Si", 0.1692, 0.8292, 0.5981], ["Si", 0.0021, 0.0013, 0.6], ["Si", 0.1654, 0.3339, 0.6021], ["Si", 0.3349, 0.6618, 0.6002], ["Si", 0.3351, 0.1679, 0.6022], ["Si", 0.4969, 0.4949, 0.6008], ["Si", 0.6651, 0.8311, 0.6003], ["Si", 0.5011, 0.9999, 0.6016], ["Si", 0.6642, 0.3341, 0.6002], ["Si", 0.8346, 0.6693, 0.6002], ["Si", 0.8329, 0.1678, 0.6007], ["C", 0.1671, 0.6618, 0.5862], ["C", 0.3351, 0.0009, 0.5873], ["C", 0.1681, 0.1681, 0.5879], ["C", 0.3318, 0.4961, 0.5866], ["C", 0.5, 0.8332, 0.5871], ["C", 0.4984, 0.3311, 0.5864], ["C", 0.6655, 0.6651, 0.5871], ["C", 0.8332, 0.9998, 0.5874], ["C", 0.6663, 0.1667, 0.5874], ["C", 0.8324, 0.501, 0.5869], ["C", 0.0022, 0.8347, 0.5864], ["C", 0.9994, 0.3333, 0.5874], ["Si", 0.1666, 0.665, 0.5451], ["Si", 0.3343, 0.0009, 0.5455], ["Si", 0.1674, 0.1674, 0.5458], ["Si", 0.3325, 0.4988, 0.5454], ["Si", 0.4999, 0.8334, 0.5455], ["Si", 0.4992, 0.3327, 0.5453], ["Si", 0.6661, 0.666, 0.5455], ["Si", 0.8332, 0.0, 0.5454], ["Si", 0.6663, 0.1664, 0.5456], ["Si", 0.833, 0.5001, 0.5454], ["Si", 0.0002, 0.8336, 0.545], ["Si", 0.0002, 0.3335, 0.5456], ["C", 0.1667, 0.5, 0.5315], ["C", 0.3333, 0.8333, 0.5315], ["C", 0.1667, 1.0, 0.5315], ["C", 0.3333, 0.3333, 0.5315], ["C", 0.5, 0.6667, 0.5315], ["C", 0.5, 0.1667, 0.5315], ["C", 0.6667, 0.5, 0.5315], ["C", 0.8333, 0.8333, 0.5315], ["C", 0.6667, 1.0, 0.5315], ["C", 0.8333, 0.3333, 0.5315], ["C", 0.0, 0.6667, 0.5315], ["C", 0.0, 0.1667, 0.5315], ["Si", 0.1667, 0.5, 0.49], ["Si", 0.3333, 0.8333, 0.49], ["Si", 0.1667, 1.0, 0.49], ["Si", 0.3333, 0.3333, 0.49], ["Si", 0.5, 0.6667, 0.49], ["Si", 0.5, 0.1667, 0.49], ["Si", 0.6667, 0.5, 0.49], ["Si", 0.8333, 0.8333, 0.49], ["Si", 0.6667, 1.0, 0.49], ["Si", 0.8333, 0.3333, 0.49], ["Si", 0.0, 0.6667, 0.49], ["Si", 0.0, 0.1667, 0.49], ["C", 0.1667, 0.6667, 0.4762], ["C", 0.3333, 0.0, 0.4762], ["C", 0.1667, 0.1667, 0.4762], ["C", 0.3333, 0.5, 0.4762], ["C", 0.5, 0.8333, 0.4762], ["C", 0.5, 0.3333, 0.4762], ["C", 0.6667, 0.6667, 0.4762], ["C", 0.8333, 0.0, 0.4762], ["C", 0.6667, 0.1667, 0.4762], ["C", 0.8333, 0.5, 0.4762], ["C", 0.0, 0.8333, 0.4762], ["C", 0.0, 0.3333, 0.4762], ["Si", 0.1667, 0.6667, 0.4348], ["Si", 0.3333, 0.0, 0.4348], ["Si", 0.1667, 0.1667, 0.4348], ["Si", 0.3333, 0.5, 0.4348], ["Si", 0.5, 0.8333, 0.4348], ["Si", 0.5, 0.3333, 0.4348], ["Si", 0.6667, 0.6667, 0.4348], ["Si", 0.8333, 0.0, 0.4348], ["Si", 0.6667, 0.1667, 0.4348], ["Si", 0.8333, 0.5, 0.4348], ["Si", 0.0, 0.8333, 0.4348], ["Si", 0.0, 0.3333, 0.4348], ["C", 1.0, 0.5, 0.4212], ["C", 0.1667, 0.8333, 0.4212], ["C", 0.0, 0.0, 0.4212], ["C", 0.1667, 0.3333, 0.4212], ["C", 0.3333, 0.6667, 0.4212], ["C", 0.3333, 0.1667, 0.4212], ["C", 0.5, 0.5, 0.4212], ["C", 0.6667, 0.8333, 0.4212], ["C", 0.5, 1.0, 0.4212], ["C", 0.6667, 0.3333, 0.4212], ["C", 0.8333, 0.6667, 0.4212], ["C", 0.8333, 0.1667, 0.4212], ["Si", 1.0, 0.5, 0.3797], ["Si", 0.1667, 0.8333, 0.3797], ["Si", 0.0, 0.0, 0.3797], ["Si", 0.1667, 0.3333, 0.3797], ["Si", 0.3333, 0.6667, 0.3797], ["Si", 0.3333, 0.1667, 0.3797], ["Si", 0.5, 0.5, 0.3797], ["Si", 0.6667, 0.8333, 0.3797], ["Si", 0.5, 1.0, 0.3797], ["Si", 0.6667, 0.3333, 0.3797], ["Si", 0.8333, 0.6667, 0.3797], ["Si", 0.8333, 0.1667, 0.3797], ["C", 0.1667, 0.6667, 0.3659], ["C", 0.3333, 0.0, 0.3659], ["C", 0.1667, 0.1667, 0.3659], ["C", 0.3333, 0.5, 0.3659], ["C", 0.5, 0.8333, 0.3659], ["C", 0.5, 0.3333, 0.3659], ["C", 0.6667, 0.6667, 0.3659], ["C", 0.8333, 0.0, 0.3659], ["C", 0.6667, 0.1667, 0.3659], ["C", 0.8333, 0.5, 0.3659], ["C", 0.0, 0.8333, 0.3659], ["C", 0.0, 0.3333, 0.3659], ["H", 0.1667, 0.6667, 0.3424], ["H", 0.3333, 0.0, 0.3424], ["H", 0.1667, 0.1667, 0.3424], ["H", 0.3333, 0.5, 0.3424], ["H", 0.5, 0.8333, 0.3424], ["H", 0.5, 0.3333, 0.3424], ["H", 0.6667, 0.6667, 0.3424], ["H", 0.8333, 0.0, 0.3424], ["H", 0.6667, 0.1667, 0.3424], ["H", 0.8333, 0.5, 0.3424], ["H", 0.0, 0.8333, 0.3424], ["H", 0.0, 0.3333, 0.3424], ["Si", 0.002, 0.4986, 0.0], ["Si", 0.1712, 0.8351, 0.9998], ["Si", 0.9953, 0.9937, 0.9997], ["Si", 0.1616, 0.3253, 0.0014], ["Si", 0.3319, 0.666, 0.0009], ["Si", 0.3282, 0.1651, 0.9989], ["Si", 0.5039, 0.5074, 0.9995], ["Si", 0.6641, 0.8372, 0.9992], ["Si", 0.5015, 0.0046, 0.9998], ["Si", 0.6653, 0.3348, 0.9998], ["Si", 0.8352, 0.6684, 0.9982], ["Si", 0.8338, 0.1676, 0.9987], ["C", 0.1664, 0.6664, 0.0141], ["C", 0.3347, 0.0033, 0.0133], ["C", 0.163, 0.1612, 0.014], ["C", 0.3318, 0.4978, 0.0131], ["C", 0.4976, 0.8348, 0.0136], ["C", 0.4975, 0.3348, 0.0125], ["C", 0.6698, 0.6714, 0.013], ["C", 0.8322, 0.0008, 0.0132], ["C", 0.668, 0.1693, 0.0134], ["C", 0.834, 0.5008, 0.0125], ["C", 0.0011, 0.8314, 0.0134], ["C", 0.9993, 0.3324, 0.014], ["Si", 0.1664, 0.6666, 0.0552], ["Si", 0.3335, 0.0008, 0.0548], ["Si", 0.1659, 0.1651, 0.0552], ["Si", 0.3331, 0.4995, 0.055], ["Si", 0.4996, 0.8338, 0.055], ["Si", 0.4991, 0.3333, 0.0546], ["Si", 0.6678, 0.6678, 0.0547], ["Si", 0.8331, 0.0001, 0.0547], ["Si", 0.6671, 0.1672, 0.0548], ["Si", 0.8336, 0.5004, 0.0546], ["Si", 0.9999, 0.8325, 0.0548], ["Si", 0.9994, 0.333, 0.0552], ["C", 0.1667, 0.5, 0.0688], ["C", 0.3333, 0.8333, 0.0688], ["C", 0.1667, 1.0, 0.0688], ["C", 0.3333, 0.3333, 0.0688], ["C", 0.5, 0.6667, 0.0688], ["C", 0.5, 0.1667, 0.0688], ["C", 0.6667, 0.5, 0.0688], ["C", 0.8333, 0.8333, 0.0688], ["C", 0.6667, 1.0, 0.0688], ["C", 0.8333, 0.3333, 0.0688], ["C", 0.0, 0.6667, 0.0688], ["C", 0.0, 0.1667, 0.0688], ["Si", 0.1667, 0.5, 0.1103], ["Si", 0.3333, 0.8333, 0.1103], ["Si", 0.1667, 1.0, 0.1103], ["Si", 0.3333, 0.3333, 0.1103], ["Si", 0.5, 0.6667, 0.1103], ["Si", 0.5, 0.1667, 0.1103], ["Si", 0.6667, 0.5, 0.1103], ["Si", 0.8333, 0.8333, 0.1103], ["Si", 0.6667, 1.0, 0.1103], ["Si", 0.8333, 0.3333, 0.1103], ["Si", 0.0, 0.6667, 0.1103], ["Si", 0.0, 0.1667, 0.1103], ["C", 0.1667, 0.6667, 0.1241], ["C", 0.3333, 0.0, 0.1241], ["C", 0.1667, 0.1667, 0.1241], ["C", 0.3333, 0.5, 0.1241], ["C", 0.5, 0.8333, 0.1241], ["C", 0.5, 0.3333, 0.1241], ["C", 0.6667, 0.6667, 0.1241], ["C", 0.8333, 0.0, 0.1241], ["C", 0.6667, 0.1667, 0.1241], ["C", 0.8333, 0.5, 0.1241], ["C", 0.0, 0.8333, 0.1241], ["C", 0.0, 0.3333, 0.1241], ["Si", 0.1667, 0.6667, 0.1655], ["Si", 0.3333, 0.0, 0.1655], ["Si", 0.1667, 0.1667, 0.1655], ["Si", 0.3333, 0.5, 0.1655], ["Si", 0.5, 0.8333, 0.1655], ["Si", 0.5, 0.3333, 0.1655], ["Si", 0.6667, 0.6667, 0.1655], ["Si", 0.8333, 0.0, 0.1655], ["Si", 0.6667, 0.1667, 0.1655], ["Si", 0.8333, 0.5, 0.1655], ["Si", 0.0, 0.8333, 0.1655], ["Si", 0.0, 0.3333, 0.1655], ["C", 1.0, 0.5, 0.1791], ["C", 0.1667, 0.8333, 0.1791], ["C", 0.0, 0.0, 0.1791], ["C", 0.1667, 0.3333, 0.1791], ["C", 0.3333, 0.6667, 0.1791], ["C", 0.3333, 0.1667, 0.1791], ["C", 0.5, 0.5, 0.1791], ["C", 0.6667, 0.8333, 0.1791], ["C", 0.5, 1.0, 0.1791], ["C", 0.6667, 0.3333, 0.1791], ["C", 0.8333, 0.6667, 0.1791], ["C", 0.8333, 0.1667, 0.1791], ["Si", 1.0, 0.5, 0.2206], ["Si", 0.1667, 0.8333, 0.2206], ["Si", 0.0, 0.0, 0.2206], ["Si", 0.1667, 0.3333, 0.2206], ["Si", 0.3333, 0.6667, 0.2206], ["Si", 0.3333, 0.1667, 0.2206], ["Si", 0.5, 0.5, 0.2206], ["Si", 0.6667, 0.8333, 0.2206], ["Si", 0.5, 1.0, 0.2206], ["Si", 0.6667, 0.3333, 0.2206], ["Si", 0.8333, 0.6667, 0.2206], ["Si", 0.8333, 0.1667, 0.2206], ["C", 0.1667, 0.6667, 0.2344], ["C", 0.3333, 0.0, 0.2344], ["C", 0.1667, 0.1667, 0.2344], ["C", 0.3333, 0.5, 0.2344], ["C", 0.5, 0.8333, 0.2344], ["C", 0.5, 0.3333, 0.2344], ["C", 0.6667, 0.6667, 0.2344], ["C", 0.8333, 0.0, 0.2344], ["C", 0.6667, 0.1667, 0.2344], ["C", 0.8333, 0.5, 0.2344], ["C", 0.0, 0.8333, 0.2344], ["C", 0.0, 0.3333, 0.2344], ["H", 0.1667, 0.6667, 0.2579], ["H", 0.3333, 0.0, 0.2579], ["H", 0.1667, 0.1667, 0.2579], ["H", 0.3333, 0.5, 0.2579], ["H", 0.5, 0.8333, 0.2579], ["H", 0.5, 0.3333, 0.2579], ["H", 0.6667, 0.6667, 0.2579], ["H", 0.8333, 0.0, 0.2579], ["H", 0.6667, 0.1667, 0.2579], ["H", 0.8333, 0.5, 0.2579], ["H", 0.0, 0.8333, 0.2579], ["H", 0.0, 0.3333, 0.2579], ["O", 0.7273, 0.4988, 0.832], ["Y", 0.8659, 0.4382, 0.8052], ["Y", 0.4177, 0.5522, 0.8806], ["O", 0.4711, 0.243, 0.7154], ["Y", 0.0284, 0.6754, 0.9369], ["O", 0.877, 0.9736, 0.906], ["O", 0.5196, 0.5281, 0.9634], ["In", 0.304, 0.9722, 0.7248], ["O", 0.6661, 0.8302, 0.6368], ["O", 0.4271, 0.7326, 0.6981], ["O", 0.6431, 0.5821, 0.8848], ["O", 0.5292, 0.0316, 0.7171], ["In", 0.7443, 0.6999, 0.847], ["Y", 0.2441, 0.25, 0.672], ["Y", 0.2446, 0.1692, 0.768], ["O", 0.6749, 0.1995, 0.8007], ["O", 0.1869, 0.338, 0.7583], ["Y", 0.1142, 0.7349, 0.865], ["O", 0.2792, 0.9719, 0.6807], ["O", 0.1566, 0.3313, 0.6386], ["O", 0.7455, 0.8749, 0.6983], ["O", 0.8373, 0.1746, 0.9629], ["Y", 0.5917, 0.879, 0.7306], ["Y", 0.4249, 0.8398, 0.932], ["O", 0.5103, 0.0164, 0.9638], ["O", 0.2054, 0.0919, 0.8887], ["O", 0.9856, 0.8456, 0.8402], ["In", 0.9388, 0.8119, 0.791], ["O", 0.6574, 0.3352, 0.636], ["O", 0.5015, 0.5627, 0.8308], ["O", 0.7722, 0.3166, 0.6867], ["In", 0.4709, 0.3494, 0.9404], ["O", 0.8032, 0.0764, 0.7509], ["O", 0.5587, 0.2853, 0.9079], ["O", 0.7477, 0.8057, 0.8072], ["Y", 0.0503, 0.8542, 0.6631], ["O", 0.2645, 0.859, 0.9011], ["O", 0.2889, 0.598, 0.7871], ["O", 0.1576, 0.0522, 0.7258], ["O", 0.2198, 0.7468, 0.7383], ["In", 0.5209, 0.696, 0.7949], ["O", 0.0598, 0.4503, 0.7163], ["O", 0.9874, 0.978, 0.964], ["O", 0.9912, 0.6659, 0.6885], ["O", 0.0151, 0.5, 0.9636], ["O", 0.2493, 0.2263, 0.8176], ["In", 0.1937, 0.4772, 0.941], ["In", 0.6892, 0.1934, 0.938], ["O", 0.3296, 0.6618, 0.9645], ["In", 0.5111, 0.0248, 0.8252], ["O", 0.6545, 0.3361, 0.9635], ["In", 0.1907, 0.3932, 0.8074], ["Y", 0.9336, 0.9758, 0.7306], ["O", 0.5288, 0.7455, 0.9059], ["O", 0.5008, 0.9993, 0.6384], ["O", 0.3389, 0.1733, 0.6385], ["Y", 0.595, 0.1992, 0.7541], ["Y", 0.107, 0.1247, 0.9317], ["O", 0.5753, 0.0363, 0.9047], ["In", 0.8032, 0.5087, 0.6639], ["In", 0.0982, 0.0768, 0.8505], ["O", 0.9677, 0.5, 0.8494], ["Y", 0.5423, 0.643, 0.6687], ["O", 0.0046, 0.1531, 0.6894], ["In", 0.4002, 0.0808, 0.8897], ["In", 0.7554, 0.0421, 0.8828], ["O", 0.843, 0.6725, 0.9615], ["Y", 0.9747, 0.6139, 0.7336], ["Y", 0.5408, 0.1781, 0.6722], ["O", 0.0195, 0.6667, 0.7887], ["O", 0.1473, 0.3015, 0.9653], ["Y", 0.8124, 0.0623, 0.804], ["O", 0.6517, 0.8406, 0.9637], ["O", 0.834, 0.1688, 0.6372], ["O", 0.8226, 0.3962, 0.755], ["O", 0.8334, 0.2771, 0.8956], ["O", 0.849, 0.6854, 0.6362], ["O", 0.0031, 0.0009, 0.6368], ["Y", 0.9789, 0.3454, 0.6704], ["O", 0.0073, 0.0292, 0.7814], ["O", 0.6703, 0.5551, 0.6908], ["Y", 0.5435, 0.466, 0.7285], ["O", 0.3132, 0.1667, 0.9621], ["O", 0.2955, 0.8632, 0.8326], ["O", 0.363, 0.4458, 0.7001], ["O", 0.923, 0.6518, 0.8949], ["Y", 0.2868, 0.5593, 0.7316], ["Y", 0.2645, 0.7916, 0.7865], ["O", 0.4995, 0.34, 0.7735], ["O", 0.9523, 0.1533, 0.8505], ["O", 0.1726, 0.8138, 0.6336], ["O", 0.8861, 0.759, 0.7463], ["O", 0.223, 0.4497, 0.8513], ["O", 0.5216, 0.6506, 0.7497], ["O", 0.972, 0.3056, 0.7965], ["O", 0.6573, 0.9696, 0.8423], ["O", 0.347, 0.6596, 0.636], ["O", 0.3505, 0.0274, 0.7706], ["In", 0.0329, 0.3759, 0.8735], ["O", 0.529, 0.8944, 0.784], ["Y", 0.3378, 0.8123, 0.6637], ["Y", 0.7301, 0.7646, 0.9304], ["Y", 0.7548, 0.4398, 0.8795], ["O", 0.3031, 0.3828, 0.9148], ["O", 0.4888, 0.4861, 0.6361], ["O", 0.4953, 0.1841, 0.8498], ["Y", 0.4965, 0.3502, 0.8208], ["In", 0.9635, 0.2959, 0.7489], ["In", 0.8308, 0.0015, 0.6605], ["O", 0.1853, 0.835, 0.9642], ["O", 0.9858, 0.4946, 0.637], ["O", 0.1475, 0.5594, 0.904]]}, "definitions": "The barrier for holes is the channel's valence edge less the insulator's, and that for electrons is the insulator's conduction edge less the channel's. By our own rule, the glass's valence edge passes over one filled level for every 20 anions, which in oxides usually puts it 0.2 to 0.7 eV under the highest, and with nitrogen can put it further. Its conduction edge passes over up to as many empty levels that are spread over fewer than ten atoms.", "run_times": ["r²SCAN and HSE06 on the channel's crystal (8 atoms): 8 s on 16 vCPUs (Intel Xeon).", "melt, quench and vibrations of the glass with PET-MAD, 6 runs (105 atoms): 2,393 to 2,905 s each on 4 vCPUs (AMD EPYC).", "r²SCAN relaxation of the glass in the DFT code, 6 runs (105 atoms): 129 to 949 s each on 16 vCPUs (AMD EPYC, Intel Xeon).", "levels of the glass in the DFT code, once with HSE06 and twice with dielectric-dependent PBE0, 6 runs (105 atoms): 216 to 539 s each on 16 vCPUs (AMD EPYC, Intel Xeon).", "melt and quench of the insulator on the channel with PET-MAD, 10 runs (280 atoms): 913 to 1,660 s each on 16 vCPUs (AMD EPYC, Intel Xeon).", "r²SCAN relaxation of the stack in the DFT code, 10 runs (376 atoms): 301 to 794 s each on 16 vCPUs (Intel Xeon)."]}